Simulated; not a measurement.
{"formula": "Ca3Al4Si2", "space_group": "P-62m", "property": "electric field gradients and quadrupole couplings", "method": {"name": "r²SCAN", "program": "dft", "known_error": "In our tests on 74 crystals, 83 quadrupole couplings of various elements lay typically 10% from the measured ones, and within 25% four times in five, though small ones can be far off."}, "notes": ["The gradients are for atoms at rest. Vzz is the tensor's principal value of largest size. A coupling is the size of eQVzz/h, for the isotope's tabulated quadrupole moment Q (Stone, IAEA, INDC(NDS)-0833, 2021). A site's number counts its element's sites in the structure's order."], "caution": "Some of these results are doubtful; see the notes after them.", "structure": {"cell": {"a": 7.002, "c": 4.424}, "sites": [["Ca", "3f", 0.4233, 0, 0], ["Al", "1a", 0, 0, 0], ["Al", "3g", 0.7545, 0, 0.5], ["Si", "2d", "1/3", "2/3", 0.5]], "relaxed_in": "r²SCAN", "starting_structure": "a calculated one from the Alexandria database"}, "values": {"sites": {"Ca": {"Vzz_1e21_V_per_m2": 1.6, "asymmetry": 0.08, "isotope": "43Ca", "quadrupole_coupling_size_MHz": 1.58, "highest_NQR_line_MHz": 0.338}, "Al1": {"Vzz_1e21_V_per_m2": 0.65, "asymmetry": 0.0, "Vzz_axis": "along c", "isotope": "27Al", "quadrupole_coupling_size_MHz": 2.31, "highest_NQR_line_MHz": 0.693}, "Al2": {"Vzz_1e21_V_per_m2": 0.19, "asymmetry": 0.64, "Vzz_axis": "along c", "isotope": "27Al", "quadrupole_coupling_size_MHz": 0.659, "highest_NQR_line_MHz": 0.185}, "Si": {"Vzz_1e21_V_per_m2": -4.32, "asymmetry": 0.0}}}, "ground_state": {"method": "r²SCAN", "program": "dft", "energy_above_hull_meV_per_atom": 22, "magnetic_order": "none"}, "notes_on_the_results": {"notes": ["At Al2, a coarser mesh of k-points changes the gradient by 6%.", "By Löwdin's projections, Al1's p orbital along the axis of Vzz holds 0.70 electrons, and the two across it 0.83 each on average; Al2's p orbital along the axis of Vzz holds 0.74 electrons, and the two across it 0.71 each on average. These counts move charge from anions to cations, so they compare only between sites with like neighbours, and to about 0.03 electron. In our tests an imbalance of under 0.2 electron followed the gradient poorly.", "At Ca and Si, a coarser mesh of k-points may change the gradient by up to a quarter, or by 0.04 × 10²¹ V/m² where it is small."]}, "run_times": {"this_property": ["r²SCAN single point with electric field gradients (9 atoms, 2,736 k-points): 11 s on 16 vCPUs (AMD EPYC).", "r²SCAN single point with electric field gradients (9 atoms, 1,215 k-points): 17 s on 4 vCPUs (AMD EPYC).", "r²SCAN single point (9 atoms, 539 k-points): 15 s on 4 vCPUs (AMD EPYC).", "Together these used 5.1 vCPU-minutes."]}}